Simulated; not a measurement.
{"formula": "Ba2MgPt", "space_group": "P3m1", "property": "relaxed structure and formation energy", "method": {"name": "r²SCAN+rVV10", "program": "dft", "known_error": "On layered crystals in our tests, it missed measured formation enthalpies by 0.08 eV per atom and volumes by 1.9% on average. Its competing phases and elements may have used any of our builds. Put on one zero, their energies agreed within 0.13 meV per atom in nine of ten, but about one magnetic run in fifty ended in another state."}, "notes": ["A learned potential took the relaxation's first steps, and DFT finished it. No distortion of lower symmetry was looked for, except any that an order of spins or orbitals brings, so the crystal may be unstable against one.", "In our tests the cohesive energies of 22 transition metals missed by 0.4 eV per atom on average, and a compound carries its elements' errors in proportion.", "A label such as Ba1 counts that element's sites, in the structure's order.", "The formation energy is relative to bcc Ba, hcp Mg and fcc Pt."], "caution": "Some of these results are doubtful; see the notes after them.", "values": {"formation_energy_eV_per_atom": -0.461, "cohesive_energy_eV_per_atom": 3.56, "band_gap_eV": 0.0, "states_at_fermi_level_per_eV_per_atom": 0.15, "unenhanced_sommerfeld_coefficient_mJ_per_K2_per_mol_of_atoms": 0.35, "density_g_per_cm3": 5.08, "volume_Å3_per_atom": 40.34, "magnetic_order": "ferrimagnetic", "kind_of_order_is_decided_in_this_method": false, "net_moment_μB_per_formula_unit": 0.02, "dimensions_of_bonding": 2, "is_polar": true, "nearest_neighbours_Å": {"Mg–Pt": 2.69, "Ba–Pt": 3.13}, "neighbours": {"Ba1": "1 Pt at 3.13 Å and 3 Mg at 3.68 Å", "Ba2": "3 Pt at 3.22 Å and 3 Mg at 3.56 Å", "Mg": "3 Pt at 2.69 Å and 6 Ba (3 at 3.56 and 3 at 3.68 Å)", "Pt": "3 Mg at 2.69 Å and 4 Ba (1 at 3.13 and 3 at 3.22 Å)"}, "energy_above_hull_meV_per_atom": null}, "structure": {"cell": {"a": 4.561, "c": 8.955}, "sites": [["Ba", "1a", 0, 0, 0], ["Ba", "1b", "1/3", "2/3", 0.4446], ["Mg", "1c", "2/3", "1/3", 0.7125], ["Pt", "1a", 0, 0, 0.651]], "relaxed_in": "r²SCAN+rVV10", "before_relaxation": {"source": "a calculated one from the Alexandria database", "space_group": "P3m1", "cell": {"a": 4.6, "c": 9.096}, "sites": [["Ba", "1a", 0, 0, 0], ["Ba", "1b", "1/3", "2/3", 0.4487], ["Mg", "1c", "2/3", "1/3", 0.7173], ["Pt", "1a", 0, 0, 0.6538]]}}, "notes_on_the_results": {"notes": ["The energy above the hull has no value, since the competing phases weren't searched for spins that no one atom holds, which could lower them too. Nor were the elements, so the formation energy may be too low. The crystal's state without spin lies at least 108 meV per atom above the hull, by our list of measured and predicted phases in the same method, and perhaps much more.", "The states at the Fermi level are averaged over about 0.1 eV. Its bands overlap so little that this average may be what gives it most of them, so they and the Sommerfeld coefficient are only rough.", "The strongest bonds, judged by their lengths, form layers, and the shortest contact between those is Ba–Ba at 4.77 Å.", "The magnetic order is undecided, since the lowest states are too close to rank with confidence. The spin density's absolute value adds up to 0.69 μB per formula unit, and the moments within atomic spheres, without their signs, to 0.01. Before it's relaxed, this state lies 6.8 meV per atom below the one without spin, and 7.6 on a finer k-mesh. DFT often gives a metal weak moments that the real one lacks, so this one's may not be real.", "The lowest antiferromagnetic state lies 0.5 meV per atom above this one, with the full k-points and before either is relaxed.", "It has no gap, as the valence and conduction bands overlap, by at least 0.16 eV.", "Its bands and formation energy have no values with spin–orbit coupling, since the run with it ended with other moments than the run without, which may or may not be the coupling's doing. Those runs have no gap, with the coupling or without it.", "The calculation leaves out spin–orbit coupling, which would change its few states at the Fermi level."]}, "run_times": {"relaxation_and_ground_state": ["The learned potential PET-MAD, first guess at the structure, which DFT may not use (4 atoms): 12 s on 4 vCPUs (Intel Xeon).", "r²SCAN+rVV10 single point, 4 runs (4 atoms): from 9 s (108 k-points, light settings) to 17 s (108 k-points, spin-polarised, light settings) on 4 vCPUs (Intel Xeon), summing to 53 s.", "r²SCAN+rVV10 relaxation, 2 runs (4 atoms): 24 s (243 k-points, 6 steps) and 33 s (256 k-points, 4 steps) on 4 vCPUs (Intel Xeon).", "r²SCAN+rVV10 single point, 22 runs: from 5 s (4 atoms, 32 k-points, light settings) to 3.6 min (4 atoms, 726 k-points, spin-polarised) on 4 vCPUs (Intel Xeon), summing to 14 min.", "r²SCAN+rVV10 relaxation, 2 runs (4 atoms, spin-polarised): 41 s (196 k-points, 6 steps) and 42 s (256 k-points, 4 steps) on 4 vCPUs (Intel Xeon).", "r²SCAN+rVV10 single point with band energies, 3 runs (4 atoms, 256 k-points, spin-polarised): from 36 s (bands at 26 k-points) to 99 s (bands at 578 k-points) on 4 vCPUs (Intel Xeon), summing to 3.0 min.", "r²SCAN+rVV10 single point with density of states (4 atoms, 1,125 k-points, spin-polarised): 98 s on 4 vCPUs (Intel Xeon).", "r²SCAN+rVV10+SOC single point with density of states (4 atoms, 1,125 k-points): 16 min on 4 vCPUs (Intel Xeon).", "r²SCAN+rVV10+SOC single point with band energies (4 atoms, 1,125 k-points, bands at 14 k-points): 13 min on 4 vCPUs (Intel Xeon).", "Together these used 3.5 vCPU-hours."]}}